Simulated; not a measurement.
{"material": "amorphous Si₅₇Zr₂₂Mg₂₁ oxynitride with 5% N", "family": "silicate glasses and oxynitrides", "design": {"base": "Si", "second": "Mg", "second_percent": 21, "third": "Zr", "third_percent": 22, "fourth": null, "fourth_percent": 0, "nitrogen": 5}, "nominal_atomic_percent": {"Mg": 7.65, "N": 3.18, "O": 60.41, "Si": 20.75, "Zr": 8.01}, "method": "One cell of this glass, which learned potentials quenched from the melt and DFT then relaxed. One cell's values scatter about the glass's. Springs kept the hot anions from pairing. So fast a quench leaves more disorder than a real glass has, and the composition may really crystallise or unmix. VASP then calculated the cells in r²SCAN+rVV10 at one k-point, without spin. A cell counts as relaxed if no force is over 0.15 eV/Å. A learned potential proposes how the ions follow a strain or a field, and directions in which it slides are pinned. That can leave one cell's modulus a fifth too high. The moduli are Voigt's averages, an upper bound. Neighbours are counted within 1.32 times the cation's usual distance to its three nearest anions, and their means are over the cations. The mean bond length averages each kind of bond's median. The formation energy is from the elements' crystals and molecules, whose runs had their own cutoff and k-meshes, with no correction. The electrons' responses are plain r²SCAN's. The spectrum is of independent electrons on a finer mesh, with the empty bands raised by HSE06's shift. Tauc's line is fitted where α is 30,000 to 200,000 per cm, and no gap is given where it ends well below the cells' lowest transitions. The index is at 633 nm, from ε∞ in a finite field, with that spectrum's dispersion.", "check_against_measurements": {"summary": "Against measurements on dense films and bulk glasses of oxides and oxynitrides, this method's mean error, and its root-mean-square error in a change, were: density 1% low and 5% (45 cases); Young's modulus 18% low and 21% (29 cases); index 1% high and 3% (34 cases); dielectric constant κ 3% low and 37% (76 cases); Tauc gap 13% low and 23% (31 cases, and 1 with no value). Over amorphous materials of all sorts, they were 1% high and 2% for 50 bond lengths, and 1% high and 13% for 53 coordination numbers. No formation energy or thermal conductivity was compared.", "properties": {"density": {"bar": "met", "least_change_taken_as_resolved": "12%"}, "Young's modulus": {"bar": "missed, with an error in a change of 21% (23% among films), against a bar of 11% and 64% for predicting no change", "least_change_taken_as_resolved": "26%"}, "refractive index": {"bar": "missed, with an error in a change of 4.1% among films, against a bar of 3.5% and 19% for predicting no change", "least_change_taken_as_resolved": "7%"}, "dielectric constant κ": {"bar": "missed, with an error in a change of 37% (45% among films), against a bar of 15% and 90% for predicting no change", "least_change_taken_as_resolved": "57%"}, "Tauc gap": {"bar": "missed, with an error in a change of 23%, against a bar of 9% and 39% for predicting no change", "least_change_taken_as_resolved": "26%"}, "mean bond length": {"bar": "missed, with an error in a change of 2.7% among films, against a bar of 2% and 22% for predicting no change", "least_change_taken_as_resolved": "4%"}, "mean coordination number": {"bar": "missed, with an error in a change of 13% (15% among films), against a bar of 10% and 69% for predicting no change", "least_change_taken_as_resolved": "17%"}}}, "atoms_in_the_cell": {"Mg": 8, "N": 4, "O": 60, "Si": 21, "Zr": 8}, "density_g_per_cm3": 3.273, "youngs_modulus_gpa": 83.888, "mean_coordination": 4.568, "mean_bond_length_angstrom": 1.864, "formation_energy_ev_per_atom": -2.982, "static_dielectric_constant": 8.638, "refractive_index": 1.728, "tauc_gap_ev": 5.013, "bulk_modulus_gpa": 55.789, "shear_modulus_gpa": 33.572, "electronic_dielectric_constant": 2.923, "hse06_gap_between_levels_at_gamma_ev": 4.659, "failures": [], "structure_from_the_learned_potential": {"cubic_cell_side_angstrom": 10.921, "positions_angstrom": {"Mg": [[9.379, 3.772, 2.212], [5.607, 4.875, 9.681], [7.807, 6.202, 0.83], [10.08, 0.598, 5.733], [4.457, 10.841, 9.135], [10.649, 5.502, 10.755], [2.017, 0.28, 10.775], [3.313, 3.29, 8.976]], "N": [[2.227, 2.488, 1.059], [4.599, 9.423, 4.839], [0.871, 5.143, 5.754], [3.108, 5.99, 4.51]], "O": [[5.617, 9.102, 10.258], [7.178, 3.136, 4.536], [6.228, 2.501, 6.896], [4.034, 7.199, 9.342], [9.355, 9.681, 6.194], [1.406, 7.026, 0.408], [3.074, 3.419, 4.339], [2.17, 9.9, 6.399], [1.4, 3.671, 9.623], [6.981, 9.719, 3.44], [7.707, 4.881, 2.563], [7.211, 5.729, 5.159], [0.264, 0.988, 2.091], [10.692, 3.738, 0.736], [4.733, 10.918, 2.631], [0.475, 1.458, 10.166], [6.99, 8.775, 5.961], [9.481, 6.737, 6.634], [0.277, 6.695, 9.194], [2.259, 8.643, 2.62], [9.143, 10.563, 1.11], [8.193, 1.091, 6.158], [5.332, 4.759, 3.718], [5.977, 0.83, 4.823], [2.443, 6.366, 7.351], [2.103, 0.462, 4.042], [7.058, 0.757, 8.866], [0.1, 3.424, 3.666], [9.616, 3.281, 8.509], [9.285, 4.397, 5.45], [4.721, 1.924, 8.895], [9.593, 10.791, 3.823], [4.795, 7.491, 6.831], [0.639, 6.251, 3.199], [9.695, 6.159, 1.466], [8.667, 5.169, 10.183], [7.838, 5.062, 7.626], [4.009, 7.716, 0.949], [1.984, 9.193, 10.832], [2.26, 2.999, 7.326], [1.179, 7.797, 5.267], [2.517, 0.075, 8.813], [9.148, 7.2, 3.949], [10.368, 8.55, 2.286], [4.121, 4.057, 10.544], [6.458, 0.624, 0.695], [6.085, 6.44, 10.746], [8.733, 1.986, 2.36], [1.04, 8.794, 8.432], [0.24, 0.37, 7.556], [3.928, 0.332, 0.157], [8.298, 9.46, 8.988], [6.946, 3.407, 9.281], [5.487, 9.996, 7.484], [10.905, 2.446, 6.049], [8.072, 8.348, 0.748], [4.406, 4.996, 7.868], [3.371, 4.697, 2.01], [4.781, 2.433, 1.653], [10.41, 8.772, 10.557]], "Si": [[5.614, 10.453, 3.902], [2.45, 8.124, 1.126], [8.385, 4.236, 8.922], [0.89, 2.839, 0.045], [10.189, 6.969, 2.745], [0.855, 8.077, 10.034], [6.916, 4.634, 3.941], [3.663, 3.433, 1.018], [8.44, 5.559, 6.2], [3.751, 4.77, 3.565], [10.763, 3.839, 5.229], [6.93, 1.92, 5.541], [1.482, 6.338, 4.567], [9.559, 8.972, 0.958], [5.002, 7.631, 10.6], [3.96, 6.594, 7.864], [5.358, 8.907, 6.264], [1.518, 10.284, 7.794], [9.603, 0.695, 2.378], [4.97, 0.85, 1.254], [6.242, 2.114, 8.478]], "Zr": [[2.882, 4.489, 6.204], [8.559, 9.054, 4.472], [7.696, 10.238, 7.357], [2.554, 9.514, 4.468], [7.339, 10.094, 10.622], [0.436, 2.343, 8.175], [1.606, 2.082, 3.08], [0.426, 7.044, 7.174]]}}, "structure_relaxed_by_dft": {"cubic_cell_side_angstrom": 10.867, "positions_angstrom": {"Mg": [[9.234, 3.779, 2.127], [5.566, 4.848, 9.541], [7.682, 6.189, 0.832], [10.151, 0.566, 5.624], [4.441, 10.725, 9.112], [10.557, 5.511, 10.721], [1.966, 0.263, 10.761], [3.314, 3.098, 8.937]], "N": [[2.209, 2.574, 1.126], [4.604, 9.401, 4.806], [0.843, 5.159, 5.713], [3.103, 6.005, 4.479]], "O": [[5.579, 9.102, 10.158], [7.286, 3.088, 4.484], [6.319, 2.473, 6.856], [3.923, 7.266, 9.281], [9.441, 9.569, 6.089], [1.44, 6.943, 0.426], [2.905, 3.442, 4.235], [2.259, 9.77, 6.447], [1.426, 3.595, 9.558], [6.971, 9.633, 3.35], [7.541, 4.887, 2.548], [7.121, 5.68, 5.178], [0.247, 1.024, 2.001], [10.611, 3.748, 0.704], [4.71, 0.037, 2.621], [0.453, 1.443, 10.136], [7.022, 8.734, 5.882], [9.367, 6.728, 6.692], [0.31, 6.629, 9.139], [2.214, 8.607, 2.629], [9.098, 10.48, 1.056], [8.273, 1.044, 6.108], [5.24, 4.532, 3.938], [6.043, 0.81, 4.778], [2.422, 6.391, 7.263], [1.904, 0.449, 4.126], [7.188, 0.733, 8.807], [10.819, 3.441, 3.635], [9.578, 3.325, 8.454], [9.204, 4.359, 5.601], [4.778, 1.816, 8.814], [9.525, 10.802, 3.741], [4.816, 7.496, 6.806], [0.65, 6.214, 3.149], [9.583, 6.118, 1.491], [8.595, 5.157, 10.184], [7.694, 5.089, 7.676], [4.023, 7.732, 0.965], [1.958, 9.137, 10.804], [2.274, 2.987, 7.263], [1.132, 7.8, 5.206], [2.504, 0.109, 8.804], [9.098, 7.044, 4.042], [10.151, 8.5, 2.408], [4.106, 3.998, 10.431], [6.414, 0.629, 0.631], [6.01, 6.419, 10.613], [8.623, 1.985, 2.172], [0.992, 8.779, 8.44], [0.266, 0.363, 7.483], [3.868, 0.367, 0.17], [8.334, 9.329, 8.928], [6.926, 3.351, 9.272], [5.563, 9.975, 7.444], [0.039, 2.443, 5.989], [7.952, 8.286, 0.75], [4.398, 5.033, 7.804], [3.532, 4.794, 1.953], [4.794, 2.462, 1.635], [10.348, 8.586, 10.601]], "Si": [[5.627, 10.397, 3.854], [2.448, 8.07, 1.146], [8.325, 4.23, 8.917], [0.881, 2.832, 0.07], [10.093, 6.872, 2.796], [0.869, 8.0, 10.007], [6.846, 4.574, 3.968], [3.674, 3.466, 1.009], [8.328, 5.552, 6.247], [3.715, 4.767, 3.543], [10.665, 3.854, 5.218], [7.012, 1.882, 5.499], [1.474, 6.335, 4.531], [9.445, 8.868, 0.995], [4.955, 7.635, 10.514], [3.926, 6.625, 7.809], [5.393, 8.895, 6.219], [1.53, 10.232, 7.781], [9.53, 0.722, 2.283], [4.946, 0.879, 1.237], [6.302, 2.05, 8.428]], "Zr": [[2.877, 4.51, 6.193], [8.579, 8.992, 4.367], [7.791, 10.14, 7.29], [2.537, 9.47, 4.48], [7.336, 10.071, 10.516], [0.432, 2.338, 8.127], [1.514, 2.11, 3.12], [0.372, 7.065, 7.132]]}}, "run_times": ["melt and quench on the learned potential PET-MAD-S 1.6 (with VASP's single points, to correct its pressure), 6 runs (97 to 104 atoms): 5,124 to 6,681 s each on 4 vCPUs (AMD EPYC, Intel Xeon).", "r²SCAN+rVV10 relaxation in VASP, 6 runs (97 to 104 atoms): 187 to 1,263 s each on 16 vCPUs (AMD EPYC, Intel Xeon).", "r²SCAN response to a field in VASP, 4 runs (97 to 101 atoms): 1,317 to 1,796 s each on 16 vCPUs (AMD EPYC).", "r²SCAN+rVV10 force constants in VASP, 4 runs (97 to 101 atoms): 469 to 1,037 s each on 16 vCPUs (AMD EPYC, Intel Xeon).", "r²SCAN+rVV10 elastic constants in VASP, 6 runs (97 to 104 atoms): 626 to 1,644 s each on 16 vCPUs (AMD EPYC, Intel Xeon).", "HSE06 levels in VASP, 4 runs (97 to 101 atoms): 158 to 288 s each on 16 vCPUs (AMD EPYC).", "r²SCAN optical spectrum in VASP, 4 runs (97 to 101 atoms): 516 to 849 s each on 16 vCPUs (AMD EPYC, Intel Xeon)."]}